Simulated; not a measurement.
{"material": "amorphous SiO₂/largely crystalline HfO₂ with an oxide layer of 50% Hg and 50% Ta", "family": "dipole layers between amorphous silica and largely crystalline hafnia", "design": {"dopant": "Hg", "codopant": "Ta", "share": 50}, "added_cations_1e14_per_cm2": {"Hg": 3.63, "Ta": 3.63}, "method": "Learned potentials made this structure. NEP89 quenched the two films, and PET-MAD relaxed them, and then, with every mass set to 25 u, melted the middle of the stack at 5000 K, held it at 3200 K for 4.5 ps, cooled it to 1400 K in 9 ps and then to 100 K, and relaxed it. r²SCAN at 500 eV (PAW, Γ point, dipole correction) then relaxed it for up to 12 steps, towards 0.12 eV/Å. Atoms tagged 0 stayed where the potentials put them, and those tagged 2 moved as one body. The undoped stacks' and crystalline oxides' values were calculated beforehand in the DFT code, with the same PAW files. A threshold shift is the vacuum step of a blank, which is the same stack with a layer of HfO₂, less this stack's.", "check_against_measurements": "This method missed its check: for six elements, differences between mean shifts were 0.32 V off, where 0.25 was allowed and predicting no change gives 0.44. That supports a large change's direction, and not its size. The other quantities are unchecked. No measured shift was compared for Hg.", "limits": "There is no silicon channel, gate metal or fixed charge, and the layer was put at the interface by hand. The potentials have no explicit long-range electrostatics. PET-MAD's energies favour large dipoles more than r²SCAN's do, so it probably exaggerates differences between layers. The slab's free faces can set its gap. The melt's height is fixed by an assumed volume for each oxide, which the added thickness mostly repeats.", "note": "This is one small glass. Its step scatters from glass to glass by 0.6 to 1.2 V, depending on the layer, so only the mean of many is a prediction. A state's shares are as the DFT code divides it among the atoms, and another division would give other shares.", "zero_of_the_shifts": "The blank only adds HfO₂ to HfO₂, which should shift nothing, yet its vacuum step lies 0.26 ± 0.05 V from that of the stack with no layer, for an unknown cause. So the zero of these shifts is unsure by about that much, and those from the blank were mostly more negative than the measured ones.", "r2SCAN": {"vacuum_step_hafnia_less_silica_eV": 0.018, "slab_gap_eV": 1.15, "highest_filled_state_shares": {"Si": 0.0, "O": 0.89, "Hf": 0.04, "Hg": 0.07, "Ta": 0.0}, "lowest_empty_state_shares": {"Si": 0.05, "O": 0.47, "Hf": 0.0, "Hg": 0.48, "Ta": 0.0}, "threshold_shift_V": -2.16, "largest_force_left_eV_per_angstrom": 0.09, "dopants": {"Hg": {"effective_coordination_number": 3.21, "oxygen_bond_angstrom": 2.165, "share_of_its_oxygens_on_Si": 0.5, "share_of_its_oxygens_on_Hf": 0.36}, "Ta": {"effective_coordination_number": 4.65, "oxygen_bond_angstrom": 1.909, "share_of_its_oxygens_on_Si": 0.32, "share_of_its_oxygens_on_Hf": 0.58}}, "Si_O_Si_bridges": 40, "oxygens_on_one_Si": 16, "O_O_bonds": 0}, "structure_from_the_learned_potentials": {"cell_angstrom": [10.5, 10.5, 30.0], "elements": "Si Si O O O Si O Si Si O O Si O O Si O O O O O O Si O O Si Si Si Si O O O Si O O O O Si O Si O O O O O Si O O O Si O O Si O Si O O Si O O O Si O Si O O O O O Si O Si O Hf O Hf O O O O O O O O O Hf Hf Hf Hf O O O O O O O Hf Hf Hf O O O O O Hf Hf O O O O Hf O Hf O O O Hf O Hf Hf O Hf O O Hf O O O O Hf Hf Hf O Hf O O O O O Hf O Hf O O O O Hg Hg O O Ta Hg O O Hg O Ta Ta O O O O O O O O Ta", "tags": "1101001110111000010010110100001001100010000000110111110001011111001110111111111111212121212221121122212222212222121221221212122121211121211112221111111111111111111111", "positions_angstrom": [[9.141, 3.715, 15.481], [6.414, 6.397, 10.55], [6.332, 1.3, 5.495], [4.021, 4.122, 12.044], [5.314, 8.679, 8.702], [4.929, 1.329, 6.348], [4.289, 1.65, 12.299], [7.117, 3.525, 10.565], [0.744, 9.893, 11.816], [9.841, 3.925, 7.222], [6.066, 3.053, 13.537], [10.472, 9.69, 14.788], [1.286, 3.581, 11.605], [1.359, 10.039, 5.741], [8.41, 9.022, 7.689], [3.289, 8.158, 5.922], [5.456, 6.79, 6.718], [8.583, 2.81, 14.268], [3.045, 9.826, 7.934], [9.927, 9.384, 7.26], [4.755, 6.457, 10.483], [8.284, 3.799, 7.684], [2.976, 2.345, 10.08], [2.068, 8.976, 11.596], [10.483, 0.13, 6.387], [3.453, 2.325, 17.132], [7.74, 1.018, 6.269], [6.879, 6.454, 7.413], [4.402, 2.863, 6.429], [0.426, 1.409, 7.257], [0.88, 0.881, 11.053], [3.821, 6.833, 6.701], [3.861, 0.31, 5.658], [7.394, 0.67, 13.229], [6.776, 4.978, 11.211], [8.003, 7.577, 7.084], [0.567, 2.962, 7.648], [3.082, 6.84, 8.179], [1.413, 2.305, 10.51], [7.867, 2.301, 7.256], [8.279, 9.181, 9.281], [9.19, 0.723, 5.516], [6.716, 6.516, 9.032], [3.444, 5.372, 6.074], [4.472, 10.071, 8.708], [1.948, 3.514, 7.074], [8.088, 4.845, 15.874], [4.375, 0.276, 10.191], [2.856, 9.693, 6.304], [2.099, 5.508, 13.202], [5.749, 2.662, 10.235], [3.633, 5.884, 9.385], [7.459, 7.54, 11.22], [7.485, 2.255, 13.229], [8.104, 3.951, 9.275], [0.556, 2.949, 9.266], [3.469, 4.04, 7.024], [10.253, 0.567, 15.624], [7.447, 10.14, 7.051], [0.183, 4.107, 15.084], [4.49, 3.012, 13.207], [0.373, 8.131, 18.79], [2.531, 4.734, 11.889], [9.085, 9.098, 14.25], [3.98, 4.497, 8.529], [5.157, 0.792, 7.882], [2.432, 5.548, 10.463], [7.958, 2.743, 11.697], [4.403, 1.835, 10.687], [7.414, 4.981, 6.988], [8.844, 8.197, 10.466], [9.629, 6.923, 9.849], [7.431, 6.629, 20.331], [5.844, 5.388, 20.768], [7.492, 1.374, 20.314], [5.181, 9.372, 17.441], [0.759, 2.653, 18.754], [9.655, 6.751, 16.678], [4.856, 1.848, 16.595], [0.96, 5.637, 18.465], [2.696, 3.758, 16.908], [9.14, 2.627, 20.734], [2.228, 9.64, 24.497], [5.664, 7.88, 20.756], [2.226, 2.956, 22.971], [2.24, 4.153, 19.199], [5.725, 8.205, 22.977], [2.061, 4.604, 15.078], [3.976, 6.802, 22.491], [5.715, 2.693, 20.881], [9.227, 9.636, 24.501], [7.476, 9.324, 22.684], [2.225, 1.58, 24.444], [2.153, 5.445, 20.706], [9.188, 8.003, 20.87], [3.978, 0.291, 24.068], [3.84, 1.234, 20.45], [9.167, 9.224, 19.247], [2.226, 6.83, 24.446], [0.476, 9.324, 22.681], [0.479, 6.803, 22.49], [0.786, 8.715, 15.805], [0.476, 4.074, 22.678], [5.726, 2.957, 22.971], [7.477, 0.29, 24.07], [2.224, 4.389, 24.498], [7.474, 6.804, 22.49], [4.021, 5.1, 19.027], [3.975, 1.553, 22.487], [7.477, 5.54, 24.07], [0.479, 1.552, 22.485], [9.226, 2.956, 22.971], [9.307, 5.603, 20.331], [5.728, 4.385, 24.5], [9.287, 0.138, 20.704], [3.976, 5.54, 24.072], [7.478, 1.552, 22.486], [6.14, 0.608, 17.619], [0.477, 5.54, 24.069], [9.227, 6.827, 24.444], [0.493, 1.324, 20.404], [3.977, 4.074, 22.683], [2.271, 7.924, 20.899], [9.226, 8.206, 22.975], [0.003, 0.227, 18.44], [3.979, 9.326, 22.68], [9.226, 1.576, 24.44], [3.727, 8.287, 15.178], [2.227, 8.206, 22.974], [5.717, 4.052, 19.327], [0.477, 0.291, 24.067], [7.851, 7.756, 18.6], [3.921, 6.801, 20.357], [2.168, 0.248, 20.268], [5.726, 9.634, 24.505], [7.105, 7.984, 15.571], [9.227, 4.387, 24.498], [2.212, 2.776, 20.852], [7.543, 6.53, 16.871], [7.809, 0.083, 18.669], [0.575, 6.714, 20.366], [5.727, 1.574, 24.438], [7.477, 4.074, 22.681], [5.724, 6.825, 24.446], [3.751, 2.51, 18.783], [5.548, 9.135, 11.237], [9.193, 4.048, 18.826], [7.188, 5.28, 18.618], [5.486, 0.418, 19.723], [0.374, 1.464, 17.158], [10.371, 5.198, 10.571], [9.845, 9.134, 11.366], [3.453, 3.25, 14.392], [2.983, 8.559, 13.373], [5.846, 8.951, 13.271], [7.226, 9.521, 14.46], [0.827, 7.206, 17.122], [5.481, 6.406, 16.888], [2.127, 6.293, 16.047], [0.739, 10.174, 13.426], [7.011, 0.218, 15.864], [6.921, 2.462, 18.637], [9.444, 2.804, 16.856], [2.236, 1.262, 16.832], [3.192, 7.565, 18.346], [4.328, 7.849, 16.875]]}, "structure_after_r2SCAN": {"cell_angstrom": [10.5, 10.5, 30.0], "elements": "Si Si O O O Si O Si Si O O Si O O Si O O O O O O Si O O Si Si Si Si O O O Si O O O O Si O Si O O O O O Si O O O Si O O Si O Si O O Si O O O Si O Si O O O O O Si O Si O Hf O Hf O O O O O O O O O Hf Hf Hf Hf O O O O O O O Hf Hf Hf O O O O O Hf Hf O O O O Hf O Hf O O O Hf O Hf Hf O Hf O O Hf O O O O Hf Hf Hf O Hf O O O O O Hf O Hf O O O O Hg Hg O O Ta Hg O O Hg O Ta Ta O O O O O O O O Ta", "tags": "1101001110111000010010110100001001100010000000110111110001011111001110111111111111212121212221121122212222212222121221221212122121211121211112221111111111111111111111", "positions_angstrom": [[8.891, 3.915, 15.345], [6.41, 6.356, 10.552], [6.332, 1.3, 5.495], [3.94, 4.2, 12.002], [5.314, 8.679, 8.702], [4.929, 1.329, 6.348], [4.171, 1.717, 12.3], [7.054, 3.488, 10.517], [0.602, 9.952, 11.797], [9.841, 3.925, 7.222], [5.93, 3.122, 13.498], [10.224, 9.744, 14.752], [1.191, 3.67, 11.588], [1.359, 10.039, 5.741], [8.41, 9.022, 7.689], [3.289, 8.158, 5.922], [5.456, 6.79, 6.718], [8.466, 2.989, 14.097], [3.045, 9.826, 7.934], [9.927, 9.384, 7.26], [4.749, 6.431, 10.465], [8.284, 3.799, 7.684], [2.899, 2.358, 10.105], [1.91, 9.091, 11.408], [10.483, 0.13, 6.387], [2.965, 2.353, 17.074], [7.74, 1.018, 6.269], [6.879, 6.454, 7.413], [4.402, 2.863, 6.429], [0.426, 1.409, 7.257], [0.727, 0.978, 11.118], [3.821, 6.833, 6.701], [3.861, 0.31, 5.658], [7.242, 0.732, 13.275], [6.74, 4.932, 11.191], [8.003, 7.577, 7.084], [0.567, 2.962, 7.648], [3.082, 6.84, 8.179], [1.345, 2.34, 10.541], [7.867, 2.301, 7.256], [8.279, 9.181, 9.281], [9.19, 0.723, 5.516], [6.716, 6.516, 9.032], [3.444, 5.372, 6.074], [4.472, 10.071, 8.708], [1.948, 3.514, 7.074], [7.755, 4.961, 15.733], [4.319, 0.297, 10.167], [2.856, 9.693, 6.304], [1.944, 5.645, 13.108], [5.655, 2.675, 10.181], [3.617, 5.877, 9.381], [7.478, 7.462, 11.228], [7.341, 2.305, 13.184], [8.104, 3.951, 9.275], [0.556, 2.949, 9.266], [3.469, 4.04, 7.024], [9.934, 0.685, 15.446], [7.447, 10.14, 7.051], [-0.102, 4.45, 14.972], [4.348, 3.097, 13.197], [-0.175, 8.188, 18.741], [2.463, 4.82, 11.865], [8.828, 9.137, 14.236], [3.98, 4.497, 8.529], [5.157, 0.792, 7.882], [2.386, 5.589, 10.417], [7.841, 2.655, 11.626], [4.331, 1.841, 10.692], [7.414, 4.981, 6.988], [8.814, 8.18, 10.478], [9.652, 6.926, 9.876], [6.86, 6.667, 20.219], [5.346, 5.38, 20.662], [6.904, 1.416, 20.219], [4.49, 9.359, 17.223], [0.236, 2.702, 18.666], [9.229, 6.934, 16.619], [4.375, 1.902, 16.536], [0.437, 5.667, 18.328], [2.196, 3.762, 16.766], [8.539, 2.683, 20.616], [1.618, 9.696, 24.392], [5.058, 7.911, 20.624], [1.616, 3.012, 22.867], [1.692, 4.209, 19.131], [5.116, 8.261, 22.873], [1.812, 4.78, 15.016], [3.366, 6.858, 22.387], [5.108, 2.706, 20.768], [8.618, 9.692, 24.397], [6.866, 9.38, 22.58], [1.616, 1.636, 24.339], [1.545, 5.497, 20.618], [8.579, 8.055, 20.767], [3.368, 0.347, 23.964], [3.239, 1.292, 20.357], [8.6, 9.278, 19.152], [1.617, 6.886, 24.342], [-0.133, 9.379, 22.577], [-0.13, 6.858, 22.386], [0.519, 8.818, 15.824], [-0.134, 4.129, 22.574], [5.117, 3.013, 22.867], [6.868, 0.345, 23.965], [1.614, 4.444, 24.394], [6.865, 6.86, 22.386], [3.456, 5.187, 18.943], [3.366, 1.608, 22.383], [6.867, 5.596, 23.966], [-0.131, 1.608, 22.381], [8.617, 3.012, 22.867], [8.732, 5.646, 20.198], [5.118, 4.441, 24.396], [8.718, 0.188, 20.603], [3.366, 5.596, 23.968], [6.868, 1.608, 22.382], [5.535, 0.522, 17.52], [-0.132, 5.595, 23.965], [8.617, 6.883, 24.34], [-0.103, 1.38, 20.315], [3.367, 4.13, 22.579], [1.671, 7.987, 20.789], [8.617, 8.262, 22.871], [-0.632, 0.296, 18.296], [3.37, 9.382, 22.576], [8.617, 1.632, 24.336], [3.641, 8.154, 14.843], [1.618, 8.262, 22.87], [5.154, 4.086, 19.221], [-0.132, 0.347, 23.963], [7.315, 7.793, 18.481], [3.301, 6.905, 20.243], [1.559, 0.319, 20.152], [5.116, 9.69, 24.401], [6.753, 7.931, 15.369], [8.618, 4.442, 24.394], [1.634, 2.834, 20.757], [7.113, 6.581, 16.778], [7.162, 0.063, 18.633], [-0.04, 6.748, 20.295], [5.118, 1.63, 24.334], [6.868, 4.13, 22.577], [5.114, 6.881, 24.342], [3.213, 2.612, 18.708], [5.537, 9.007, 11.022], [8.585, 4.034, 18.697], [6.646, 5.299, 18.471], [4.815, 0.451, 19.537], [-0.072, 1.514, 17.069], [10.329, 5.247, 10.724], [9.716, 9.178, 11.378], [3.246, 3.415, 14.307], [2.842, 8.551, 13.12], [5.668, 9.024, 13.039], [6.946, 9.524, 14.38], [0.425, 7.287, 17.137], [5.001, 6.5, 16.814], [1.901, 6.47, 15.996], [0.596, 10.113, 13.413], [6.55, 0.125, 15.81], [6.398, 2.5, 18.555], [9.14, 2.948, 16.666], [1.796, 1.237, 16.846], [2.523, 7.619, 18.194], [3.702, 7.772, 16.668]]}, "run_times": ["melt and quench of 2 cells with the learned potential PET-MAD, 64 runs (166 atoms): 2,967 to 5,848 s each on 4 vCPUs (AMD EPYC, Intel Xeon).", "r²SCAN relaxation, 120 runs (166 atoms): 178 to 1,209 s each on 16 vCPUs (AMD EPYC, Intel Xeon).", "HSE06 single point, 3 runs (166 atoms): 631 to 930 s each on 16 vCPUs (AMD EPYC, Intel Xeon)."]}